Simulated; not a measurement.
{"formula": "SrPdBi", "space_group": "Pnma", "property": "dilute substitutional solute", "of": {"solute": "Zr"}, "method": {"name": "r²SCAN+rVV10 supercell, relaxed in a fixed cell and corrected for its strain", "program": "dft", "known_error": "In pure non-magnetic metals, plain r²SCAN missed 22 measured heats of solution by 0.13 eV on average and up to 0.5, 32 changes of volume by 0.6 Å³ and up to 3.8, with transition metals' the worst, and 18 bindings with a vacancy by 0.07 eV and up to 0.2, and all three heats at saturation were 0.3 to 0.7 eV too high; no compound was checked."}, "notes": ["One atom of Zr took the place of one of Sr or Pd or Bi in a supercell of 48 atoms that repeats every 11.4 Å, and the atoms were relaxed in the fixed cell. Each of three unlike sites was calculated.", "The values leave out spin–orbit coupling."], "caution": "The crystal's structure or ground state is in some doubt; see the notes after the results.", "values": {"replaces": "Sr", "heat_of_solution_from_its_element_eV": -0.66, "chemical_potential_of_the_replaced_atom_for_that_heat_from_its_element_eV": -1.81, "heat_of_solution_at_saturation_eV": 1.41, "change_of_volume_Å3_per_solute_atom": -8.5}, "structure": {"cell": {"a": 7.855, "b": 4.838, "c": 8.201}, "sites": [["Sr", "4c", 0.0098, 0.25, 0.1997], ["Pd", "4c", 0.3126, 0.25, 0.9181], ["Bi", "4c", 0.19, 0.25, 0.5915]], "relaxed_in": "r²SCAN+rVV10", "starting_structure": "a calculated one from the Open Quantum Materials Database"}, "ground_state": {"method": "r²SCAN+rVV10", "program": "dft", "energy_above_hull_meV_per_atom": 0, "magnetic_order": "none"}, "notes_on_the_results": {"notes": ["Its heat of solution on Sr is −0.66 eV, counted from ω-Zr (space group P6/mmm, lower in r²SCAN+rVV10 than its usual form), so dissolving it gives off heat. That is for the growth of the host that favours the solute most, with a chemical potential, counted from the element at 0 K, of −1.81 eV for Sr, in equilibrium with solid SrPd₂Bi₂ from the Materials Project. The heat would be 0.42 eV on Pd and 0.90 eV on Bi, in the growth that favours each. So those differences needn't be site preferences. The Zr prefers the site of Sr to that of Pd by 1.08 eV where the host is grown poorest in Sr, the site of Sr to that of Pd by 1.07 eV where it is poorest in Pd, and the site of Sr to that of Pd by 0.78 eV where it is poorest in Bi. At saturation the heat on Sr is 1.41 eV, with chemical potentials, counted from the elements at 0 K, of −2.06 eV for Zr and −1.80 eV for Sr, in equilibrium with solid Sr₁₁Bi₁₀ from the Materials Project, solid ZrPd₃ from the Materials Project and solid Sr₂Pd₃Bi₄ (structure by analogy). That heat depends on how stable solid Sr₂Pd₃Bi₄ really is, for which only a predicted structure was used. The higher the heat at saturation, the less dissolves.", "With the Zr on Sr, relaxing moves the nearest atoms: 6 Pd by between 0.98 Å inwards and 0.03 Å outwards; 6 Bi by between 0.64 Å inwards and 0.01 Å outwards. The Zr ends 0.42 Å off the site, and as nearest neighbours has 6 Pd at 2.68 to 3.82 Å and 6 Bi at 3.13 to 3.51 Å. By the cell's stress and the host's bulk modulus, each atom of Zr would shrink the crystal by 8.5 Å³, or 33% of a mean atom's volume. One Sr lies 7.9 Å away, about as far as the supercell reaches, yet its bond to one Pd, which is 5.9 Å from the defect, goes from 3.32 to 3.11 Å. So the distortion may be that of the defect and its copies together, and a lone one's may differ. The Zr has next to no moment.", "On Pd the Zr would change the volume by +17.3 Å³, and has 4 Bi at 2.86 to 2.91 Å, 4 Sr at 3.38 to 3.71 Å and 2 Pd at 3.50 Å. On Bi it would change the volume by +1.2 Å³, ends 0.58 Å off the site, and has 4 Pd at 2.59 to 2.64 Å.", "No site between the atoms was calculated. Each cell was relaxed again after the Zr had been pushed 0.3 Å off its place, so that no symmetry could hold it. That gained no more than 0.02 eV. A lower form may still have been missed. Zero-point motion and the entropy of vibrations are left out.", "The remaining notes are on the crystal's structure and ground state.", "Learned potentials relaxed some other structures of this formula and put them higher, and DFT didn't calculate them, so one may still be lower."]}, "run_times": {"this_property": ["Choice of a supercell: 2 s on 16 vCPUs (AMD EPYC).", "r²SCAN+rVV10 single point, 9 runs: from 23 s (12 atoms, 500 k-points) to 5.4 min (48 atoms, 5×5×5 k-mesh) on 16 vCPUs (Intel Xeon), summing to 19 min.", "r²SCAN+rVV10 relaxation in a fixed cell, 9 runs (48 atoms, 16 k-points): from 57 s (4 steps) to 3.0 min (11 steps) on 16 vCPUs (Intel Xeon), summing to 15 min.", "Together these used 9.2 vCPU-hours.", "Its runs, timed or not, include those on the perfect crystal, but not any shared ones behind its elements' energies and its competing phases."]}}